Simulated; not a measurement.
{"formula": "La2RuIrP2O2", "space_group": "P-4m2", "property": "relaxed structure and formation energy", "method": {"name": "r²SCAN", "program": "dft", "known_error": "On compounds other than oxides and halides in our tests, it missed measured formation enthalpies by 0.06 eV per atom and volumes by 1.6% on average. Its competing phases and elements may have used any of our builds. Put on one zero, their energies agreed within 0.13 meV per atom in nine of ten, but about one magnetic run in fifty ended in another state."}, "notes": ["A learned potential took the relaxation's first steps, and DFT finished it. No distortion of lower symmetry was looked for, except any that an order of spins or orbitals brings, so the crystal may be unstable against one.", "The values with spin–orbit coupling rest on a further run, with no atom moved. All the others leave it out.", "The hull is built from a list of measured and predicted phases of these elements, in the same method. Most of those were relaxed by a learned potential and then loosely by DFT, which in a few left the potential's cell as it was.", "In our tests the cohesive energies of 22 transition metals missed by 0.4 eV per atom on average, and a compound carries its elements' errors in proportion.", "The states at the Fermi level are averaged over about 0.1 eV.", "A label such as O1 counts that element's sites, in the structure's order.", "Our list of phases has no other structure of this formula, so none was compared."], "structure": {"cell": {"a": 4.027, "c": 8.574}, "sites": [["La", "2g", 0, 0.5, 0.3552], ["Ru", "1a", 0, 0, 0], ["Ir", "1b", 0.5, 0.5, 0], ["P", "2g", 0, 0.5, 0.8605], ["O", "1c", 0.5, 0.5, 0.5], ["O", "1d", 0, 0, 0.5]], "relaxed_in": "r²SCAN", "before_relaxation": {"source": "a calculated one from the Open Quantum Materials Database", "space_group": "P-4m2", "cell": {"a": 4.042, "c": 8.508}, "sites": [["La", "2g", 0, 0.5, 0.3556], ["Ru", "1a", 0, 0, 0], ["Ir", "1b", 0.5, 0.5, 0], ["P", "2g", 0, 0.5, 0.8573], ["O", "1c", 0.5, 0.5, 0.5], ["O", "1d", 0, 0, 0.5]]}}, "values": {"formation_energy_eV_per_atom": -2.258, "energy_above_hull_meV_per_atom": 0, "cohesive_energy_eV_per_atom": 6.47, "band_gap_eV": 0.0, "states_at_fermi_level_per_eV_per_atom": 0.15, "unenhanced_sommerfeld_coefficient_mJ_per_K2_per_mol_of_atoms": 0.35, "density_g_per_cm3": 7.94, "volume_Å3_per_atom": 17.38, "magnetic_order": "none", "formation_energy_with_spin_orbit_eV_per_atom": -2.251, "band_gap_with_spin_orbit_eV": 0.0, "states_at_fermi_level_with_spin_orbit_per_eV_per_atom": 0.15, "dimensions_of_bonding": 3, "is_polar": false, "nearest_neighbours_Å": {"Ir–P": 2.34, "Ru–P": 2.34, "La–O": 2.37}, "neighbours": {"La": "4 O at 2.37 Å and 4 P at 3.40 Å", "Ru": "4 P at 2.34 Å and 4 Ir at 2.85 Å [RuP₄ tetrahedron, angles 105 to 119°]", "Ir": "4 P at 2.34 Å and 4 Ru at 2.85 Å [IrP₄ tetrahedron, angles 105 to 119°]", "P": "2 Ru at 2.34 Å, 2 Ir at 2.34 Å and 4 La at 3.40 Å", "O1": "4 La at 2.37 Å", "O2": "4 La at 2.37 Å"}, "shortest_distances_of_other_pairs_Å": {"La–Ru": 3.65, "La–Ir": 3.65, "La–La": 3.78}, "lowest_mixture_of_other_formulas": [{"formula": "LaIrPO", "space_group": "P4/nmm", "share_of_atoms": 0.5, "formation_energy_eV_per_atom": -2.183, "structure_is_from": "Alexandria"}, {"formula": "LaRuPO", "space_group": "P4/nmm", "share_of_atoms": 0.5, "formation_energy_eV_per_atom": -2.252, "structure_is_by_analogy": true}], "energy_above_that_mixture_meV_per_atom": -41}, "notes_on_the_results": {"notes": ["Through its 4 P and 4 O, La shares faces with 4 La, edges with 4 La, 2 Ru and 2 Ir, and corners with 4 La, 4 Ru and 4 Ir. Through its 4 P, Ru shares edges with 4 La and 4 Ir, and corners with 8 La and 4 Ru (Ru–P–Ru 119°). Through its 4 P, Ir shares edges with 4 La and 4 Ru, and corners with 8 La and 4 Ir (Ir–P–Ir 119°).", "The formation energy is relative to double hcp La, hcp Ru, fcc Ir, black P (measured enthalpies usually start from red P or else from white P, which lies higher) and O₂ molecules.", "No lower state came from starting with parallel spins."]}, "run_times": {"relaxation_and_ground_state": ["The learned potential PET-MAD, first guess at the structure, which DFT may not use (8 atoms): 13 s on 4 vCPUs (AMD EPYC).", "r²SCAN single point, 5 runs (8 atoms): from 9 s (216 k-points, light settings) to 17 s (216 k-points, spin-polarised, light settings) on 4 vCPUs (AMD EPYC), summing to 65 s.", "r²SCAN relaxation (8 atoms, 294 k-points, 6 steps): 18 s on 4 vCPUs (AMD EPYC).", "r²SCAN single point with band energies (8 atoms, 294 k-points, bands at 160 k-points): 21 s on 4 vCPUs (AMD EPYC).", "r²SCAN single point with density of states (8 atoms, 128 k-points, 1,024-point k-mesh for the density of states): 19 s on 4 vCPUs (AMD EPYC).", "r²SCAN+SOC single point with density of states (8 atoms, 128 k-points, 1,024-point k-mesh for the density of states): 19 s on 16 vCPUs (AMD EPYC).", "Together these used 14 vCPU-minutes."]}}